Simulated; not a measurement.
{"formula": "Y2Au3Ge", "space_group": "Pmm2", "property": "relaxed structure and formation energy", "method": {"name": "r²SCAN", "program": "our DFT code", "known_error": "On alloys and other crystals with few anions or none in our tests, it missed measured formation enthalpies by 0.05 eV per atom and volumes by 1.5% on average. Its competing phases and elements may have used any of our builds. Put on one zero, their energies agreed within 0.13 meV per atom in nine of ten, but about one magnetic run in fifty ended in another state."}, "notes": ["A learned potential took the relaxation's first steps, and DFT finished it. No distortion of lower symmetry was looked for, except any that an order of spins or orbitals brings, so the crystal may be unstable against one.", "The values with spin–orbit coupling rest on a further run, with no atom moved. All the others leave it out. In our tests on six compounds, our DFT code and VASP differed by 0.01 eV per atom on average in the coupling's effect on the formation energy.", "The hull is built from a list of measured and predicted phases of these elements, in the same method. Most of those were relaxed by a learned potential and then loosely by DFT, which in a few left the potential's cell as it was.", "In our tests the cohesive energies of 22 transition metals missed by 0.4 eV per atom on average, and a compound carries its elements' errors in proportion.", "The states at the Fermi level are averaged over about 0.1 eV.", "A label such as Y1 counts that element's sites, in the structure's order.", "The formation energy is relative to hcp Y (ferromagnetic in r²SCAN, unlike the real metal; the moments lower that metal by about 40 meV per Y atom), fcc Au and diamond Ge.", "Our list of phases has no other structure of this formula, so none was compared."], "values": {"formation_energy_eV_per_atom": -0.864, "energy_above_hull_meV_per_atom": 55, "cohesive_energy_eV_per_atom": 4.6, "band_gap_eV": 0.0, "states_at_fermi_level_per_eV_per_atom": 0.39, "unenhanced_sommerfeld_coefficient_mJ_per_K2_per_mol_of_atoms": 0.93, "density_g_per_cm3": 10.98, "volume_Å3_per_atom": 21.2, "magnetic_order": "none", "formation_energy_with_spin_orbit_eV_per_atom": -0.892, "band_gap_with_spin_orbit_eV": 0.0, "states_at_fermi_level_with_spin_orbit_per_eV_per_atom": 0.39, "dimensions_of_bonding": 3, "is_polar": true, "nearest_neighbours_Å": {"Au–Ge": 2.55, "Au–Au": 2.71, "Y–Au": 3.08}, "neighbours": {"Y1": "8 Au (4 at 3.08, 2 at 3.17 and 2 at 3.23 Å), 4 Ge at 3.18 Å and 2 Y at 3.53 Å", "Y2": "10 Au (4 at 3.11, 4 at 3.21 and 2 at 3.29 Å), 2 Ge at 3.23 Å and 2 Y at 3.53 Å", "Au1": "5 Au (2 at 2.71, 1 at 2.72 and 2 at 3.53 Å) and 6 Y (4 at 3.11 and 2 at 3.23 Å)", "Au2": "2 Ge at 2.55 Å, 1 Au at 2.72 Å and 6 Y (2 at 3.17 and 4 at 3.21 Å)", "Au3": "1 Ge at 2.58 Å, 2 Au at 2.71 Å and 6 Y (4 at 3.08 and 2 at 3.29 Å)", "Ge": "3 Au (2 at 2.55 and 1 at 2.58 Å) and 6 Y (4 at 3.18 and 2 at 3.23 Å)"}, "shortest_distances_of_other_pairs_Å": {"Ge–Ge": 3.53}, "lowest_mixture_of_other_formulas": [{"formula": "YAu2", "space_group": "I4/mmm", "share_of_atoms": 0.5, "formation_energy_eV_per_atom": -0.919, "structure_is_from": "the Materials Project"}, {"formula": "YAuGe", "space_group": "P6_3mc", "share_of_atoms": 0.5, "formation_energy_eV_per_atom": -0.919, "structure_is_from": "the Materials Project"}], "energy_above_that_mixture_meV_per_atom": 55}, "structure": {"cell": {"a": 3.526, "b": 4.474, "c": 8.064}, "sites": [["Y", "1a", 0, 0, 0], ["Y", "1b", 0, 0.5, 0.49], ["Au", "1c", 0.5, 0, 0.3354], ["Au", "1c", 0.5, 0, 0.673], ["Au", "1d", 0.5, 0.5, 0.1449], ["Ge", "1d", 0.5, 0.5, 0.8253]], "relaxed_in": "r²SCAN", "before_relaxation": {"source": "a calculated one from the Alexandria database", "space_group": "Pmm2", "cell": {"a": 3.496, "b": 4.555, "c": 8.135}, "sites": [["Y", "1a", 0, 0, 0], ["Y", "1b", 0, 0.5, 0.4842], ["Au", "1c", 0.5, 0, 0.3321], ["Au", "1c", 0.5, 0, 0.671], ["Au", "1d", 0.5, 0.5, 0.1438], ["Ge", "1d", 0.5, 0.5, 0.823]]}}, "notes_on_the_results": {"notes": ["No lower state came from starting with parallel spins."]}, "run_times": {"relaxation_and_ground_state": ["The learned potential PET-MAD, first guess at the structure, which DFT may not use (6 atoms): 15 s on 4 vCPUs (AMD EPYC).", "Our DFT code, r²SCAN single point, 5 runs (6 atoms): from 9 s (252 k-points, light settings) to 24 s (720 k-points) on 4 vCPUs, summing to 81 s.", "Our DFT code, r²SCAN relaxation (6 atoms, 288 k-points, 6 steps): 27 s on 4 vCPUs (AMD EPYC).", "Our DFT code, r²SCAN single point with band energies (6 atoms, 360 k-points, bands at 293 k-points): 12 s on 16 vCPUs (AMD EPYC).", "Our DFT code, r²SCAN single point with density of states (6 atoms, 160 k-points, 1,280-point k-mesh for the density of states): 26 s on 4 vCPUs (Intel Xeon).", "Our DFT code, r²SCAN+SOC single point with density of states (6 atoms, 160 k-points, 1,280-point k-mesh for the density of states): 26 s on 16 vCPUs (AMD EPYC).", "Together these used 20 vCPU-minutes."]}}